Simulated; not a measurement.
{"formula": "SrMg4In", "space_group": "Pmma", "property": "electric field gradients and quadrupole couplings", "method": {"name": "r²SCAN", "program": "dft", "known_error": "In our tests on 74 crystals, 83 quadrupole couplings of various elements lay typically 10% from the measured ones, and within 25% four times in five, though small ones can be far off."}, "notes": ["The gradients are for atoms at rest. Vzz is the tensor's principal value of largest size. A coupling is the size of eQVzz/h, for the isotope's tabulated quadrupole moment Q (Stone, IAEA, INDC(NDS)-0833, 2021). A site's number counts its element's sites in the structure's order.", "Spin–orbit coupling is left out, which can move the gradients at and beside In. In our tests it moved some heavy elements' by next to nothing, and Bi's in Bi₂Se₃ by over half."], "caution": "Some of these results are doubtful; see the notes after them.", "values": {"sites": {"Sr": {"Vzz_1e21_V_per_m2": 3.31, "asymmetry": 0.34, "isotope": "87Sr", "quadrupole_coupling_size_MHz": 24.4, "highest_NQR_line_MHz": 4.03}, "Mg1": {"Vzz_1e21_V_per_m2": -1.28, "asymmetry": 0.38, "isotope": "25Mg", "quadrupole_coupling_size_MHz": 6.16, "highest_NQR_line_MHz": 1.8}, "Mg2": {"Vzz_1e21_V_per_m2": 0.3, "asymmetry": 0.97, "isotope": "25Mg", "quadrupole_coupling_size_MHz": 1.46, "highest_NQR_line_MHz": 0.388}, "Mg3": {"Vzz_1e21_V_per_m2": -0.3, "asymmetry": 0.34, "isotope": "25Mg", "quadrupole_coupling_size_MHz": 1.45, "highest_NQR_line_MHz": 0.427}, "In": {"Vzz_1e21_V_per_m2": -6.6, "asymmetry": 0.13, "Vzz_axis": "along b", "isotope": "115In", "quadrupole_coupling_size_MHz": 123, "highest_NQR_line_MHz": 20.5}}}, "structure": {"cell": {"a": 8.55, "b": 4.722, "c": 8.166}, "sites": [["Sr", "2e", 0.25, 0, 0.3747], ["Mg", "2a", 0, 0, 0], ["Mg", "2f", 0.25, 0.5, 0.0388], ["Mg", "4j", 0.0561, 0.5, 0.6958], ["In", "2e", 0.25, 0, 0.7765]], "relaxed_in": "r²SCAN", "starting_structure": "a calculated one from the Alexandria database"}, "ground_state": {"method": "r²SCAN", "program": "dft", "energy_above_hull_meV_per_atom": 66, "magnetic_order": "none"}, "notes_on_the_results": {"notes": ["By Löwdin's projections, In's p orbital along the axis of Vzz holds 1.39 electrons, and the two across it 1.20 each on average. These counts move charge from anions to cations, so they compare only between sites with like neighbours, and to about 0.03 electron. In our tests an imbalance of under 0.2 electron followed the gradient poorly.", "At Sr, Mg1, Mg2 and Mg3, a coarser mesh of k-points may change the gradient by up to a quarter, or by 0.04 × 10²¹ V/m² where it is small.", "Where the asymmetry is near 1, Vzz's sign and axis say little."]}, "run_times": {"this_property": ["r²SCAN single point with electric field gradients, 2 runs (12 atoms): 11 s (270 k-points) and 14 s (600 k-points) on 16 vCPUs (AMD EPYC).", "r²SCAN single point (12 atoms, 270 k-points): 11 s on 16 vCPUs (AMD EPYC).", "Together these used 9.6 vCPU-minutes."]}}